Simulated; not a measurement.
{"formula": "Pd3HgH", "space_group": "Pm-3m", "property": "relaxed structure and formation energy", "method": {"name": "r²SCAN", "program": "our DFT code", "known_error": "On compounds other than oxides and halides in our tests, it missed measured formation enthalpies by 0.06 eV per atom and volumes by 1.6% on average. Its competing phases and elements may have used any of our builds. Put on one zero, their energies agreed within 0.13 meV per atom in nine of ten, but about one magnetic run in fifty ended in another state."}, "notes": ["A learned potential took the relaxation's first steps, and DFT finished it. No distortion of lower symmetry was looked for, except any that an order of spins or orbitals brings, so the crystal may be unstable against one.", "The values with spin–orbit coupling rest on a further run, with no atom moved. All the others leave it out. In our tests on six compounds, our DFT code and VASP differed by 0.01 eV per atom on average in the coupling's effect on the formation energy.", "The hull is built from a list of measured and predicted phases of these elements, in the same method. Most of those were relaxed by a learned potential and then loosely by DFT, which in a few left the potential's cell as it was.", "In our tests the cohesive energies of 22 transition metals missed by 0.4 eV per atom on average, and a compound carries its elements' errors in proportion.", "The states at the Fermi level are averaged over about 0.1 eV.", "The formation energy leaves out zero-point energy, which matters with so much hydrogen.", "The formation energy is relative to fcc Pd (ferromagnetic in r²SCAN, unlike the real metal; the moments lower that metal by about 10 meV per Pd atom), solid Hg and H₂ molecules.", "Our list of phases has no other structure of this formula, so none was compared."], "values": {"formation_energy_eV_per_atom": -0.197, "energy_above_hull_meV_per_atom": 0, "cohesive_energy_eV_per_atom": 3.22, "band_gap_eV": 0.0, "states_at_fermi_level_per_eV_per_atom": 0.61, "unenhanced_sommerfeld_coefficient_mJ_per_K2_per_mol_of_atoms": 1.45, "density_g_per_cm3": 12.95, "volume_Å3_per_atom": 13.36, "magnetic_order": "none", "formation_energy_with_spin_orbit_eV_per_atom": -0.21, "band_gap_with_spin_orbit_eV": 0.0, "states_at_fermi_level_with_spin_orbit_per_eV_per_atom": 0.57, "dimensions_of_bonding": 3, "is_polar": false, "nearest_neighbours_Å": {"Pd–H": 2.03, "Pd–Hg": 2.87}, "neighbours": {"Pd": "2 H at 2.03 Å (180° apart), 8 Pd at 2.87 Å and 4 Hg at 2.87 Å", "Hg": "12 Pd at 2.87 Å [cuboctahedron]", "H": "6 Pd at 2.03 Å [HPd₆ octahedron]"}, "lowest_mixture_of_other_formulas": [{"formula": "Pd2Hg", "space_group": "Pnma", "share_of_atoms": 0.6, "formation_energy_eV_per_atom": -0.203, "structure_is_by_analogy": true}, {"formula": "PdH", "space_group": "F-43m", "share_of_atoms": 0.4, "formation_energy_eV_per_atom": -0.11, "structure_is_from": "OQMD"}], "energy_above_that_mixture_meV_per_atom": -31}, "structure": {"cell": {"a": 4.058}, "sites": [["Pd", "3c", 0, 0.5, 0.5], ["Hg", "1a", 0, 0, 0], ["H", "1b", 0.5, 0.5, 0.5]], "relaxed_in": "r²SCAN", "before_relaxation": {"source": "a calculated one, made by putting other elements into a structure from the Materials Project or the Crystallography Open Database and relaxing it with the learned potential PET-OMat", "space_group": "Pm-3m", "cell": {"a": 4.097}, "sites": [["Pd", "3c", 0, 0.5, 0.5], ["Hg", "1a", 0, 0, 0], ["H", "1b", 0.5, 0.5, 0.5]]}}, "notes_on_the_results": {"notes": ["The PdH in the mixture lies 51 meV per atom below a measured form, which is in space group Fm-3m (COD 1539199).", "The relaxed crystal is itself among the listed phases, one from OQMD.", "No lower state came from starting with parallel spins."]}, "run_times": {"relaxation_and_ground_state": ["Our DFT code, r²SCAN single point, 5 runs (5 atoms): from 2 s (500 k-points, light settings) to 3 s (1,372 k-points) on 4 vCPUs (AMD EPYC), summing to 13 s.", "Our DFT code, r²SCAN relaxation (5 atoms, 9×9×9 k-mesh, 4 steps): 3 s on 4 vCPUs (AMD EPYC).", "Our DFT code, r²SCAN single point with band energies (5 atoms, 686 k-points, bands at 140 k-points): 3 s on 4 vCPUs (AMD EPYC).", "Our DFT code, r²SCAN single point with density of states (5 atoms, 256 k-points, 2,048-point k-mesh for the density of states): 3 s on 4 vCPUs (AMD EPYC).", "Our DFT code, r²SCAN+SOC single point with density of states (5 atoms, 256 k-points, 2,048-point k-mesh for the density of states): 7 s on 4 vCPUs (AMD EPYC).", "Together these used 1.9 vCPU-minutes."]}}